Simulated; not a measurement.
{"formula": "C7H16ClNO4", "space_group": "P2_1", "property": "band gap under pressure", "method": {"name": "r²SCAN+rVV10, from cells of slightly less and more volume with the shape and atoms relaxed, at 0 K", "program": "dft", "known_error": "In our tests of r²SCAN on nine mostly stiff crystals without moments, the gap's dE/d ln V was on average 1.0 eV from the measured one and its dE/dP 7 meV per GPa, though a soft crystal's error per GPa can be many times that."}, "notes": ["Its molecules, chains or layers are only weakly bound to one another, so the modulus, and any slope per GPa, is rough.", "The remaining notes are on the crystal's structure and ground state.", "In a crystal of molecules, the gap in r²SCAN+rVV10 was typically 35 to 45% narrower than by G₀W₀ in our tests."], "values": {"gap_slope_with_pressure_meV_per_GPa": 87.1, "gap_slope_with_log_volume_eV": -1.56, "least_direct_gap_slope_with_log_volume_eV": -1.29, "hydrostatic_bulk_modulus_GPa": 17.9}, "structure": {"cell": {"a": 6.918, "b": 7.233, "c": 9.313, "beta": 91.79}, "sites": [["C", "2a", 0.0257, 0, 0.3098], ["C", "2a", 0.0583, 0.6871, 0.7336], ["C", "2a", 0.1368, 0.6994, 0.2061], ["C", "2a", 0.2253, 0.0216, 0.3832], ["C", "2a", 0.2708, 0.6799, 0.7754], ["C", "2a", 0.3307, 0.8376, 0.406], ["C", "2a", 0.3408, 0.7337, 0.2654], ["H", "2a", 0.0244, 0.2429, 0.1777], ["H", "2a", 0.0363, 0.7813, 0.6429], ["H", "2a", 0.0984, 0.3597, 0.8646], ["H", "2a", 0.0694, 0.4273, 0.617], ["H", "2a", 0.0512, 0.6218, 0.2822], ["H", "2a", 0.1161, 0.9523, 0.1019], ["H", "2a", 0.1413, 0.6256, 0.1044], ["H", "2a", 0.2489, 0.7531, 0.4812], ["H", "2a", 0.3037, 0.1951, 0.5345], ["H", "2a", 0.3146, 0.1095, 0.3152], ["H", "2a", 0.3206, 0.8182, 0.8049], ["H", "2a", 0.354, 0.6288, 0.6852], ["H", "2a", 0.4261, 0.5669, 0.9339], ["H", "2a", 0.4223, 0.8158, 0.1888], ["H", "2a", 0.4694, 0.0512, 0.7893], ["H", "2a", 0.4824, 0.4388, 0.4478], ["O", "2a", 0.1966, 0.108, 0.5171], ["O", "2a", 0.2936, 0.5578, 0.8949], ["O", "2a", 0.4348, 0.5604, 0.2857], ["O", "2a", 0.4787, 0.3684, 0.538], ["N", "2a", 0.0395, 0.8797, 0.1789], ["Cl", "2a", 0.293, 0.1091, 0.9714]], "relaxed_in": "r²SCAN+rVV10", "starting_structure": "a measured one from the Crystallography Open Database"}, "ground_state": {"method": "r²SCAN+rVV10", "program": "dft", "energy_above_hull_meV_per_atom": 153, "band_gap_eV": 6.06, "magnetic_order": "none"}, "notes_on_the_results": {"notes": ["With 2% less and more volume (steps of 0.02 in ln V), and the shape and atoms relaxed, the pressure changes by +0.39 and −0.33 GPa, which is a bulk modulus of 17.9 GPa. Each 1% of volume changes a by 0.01%, b by 0.53% and c by 0.46%, and the angles too.", "The r²SCAN+rVV10 gap changes by +31 meV when squeezed and by −31 meV when stretched, so dE/d ln V is −1.56 eV and dE/dP is 87.1 meV per GPa.", "The least direct gap changes by +26 meV when squeezed and by −26 meV when stretched, so its dE/d ln V is −1.29 eV and its dE/dP is 71.8 meV per GPa."]}, "run_times": {"this_property": ["r²SCAN+rVV10 relaxation in a fixed cell, 9 runs (58 atoms, 100 k-points): from 32 s (1 step) to 3.1 min (9 steps) on 16 vCPUs, summing to 14 min.", "r²SCAN+rVV10 single point with band energies, 3 runs (58 atoms, 24 k-points): from 14 s (bands at 36 k-points) to 25 s (bands at 38 k-points) on 16 vCPUs, summing to 57 s.", "Together these used 4.1 vCPU-hours."]}}